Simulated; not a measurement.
{"formula": "Ca4Bi2Te", "space_group": "I-42d", "property": "piezoelectric response", "method": {"name": "r²SCAN+rVV10, from the Berry phases and stresses of strained cells, the Born charges and the vibrations at Γ, at 0 K, with the response to a field in r²SCAN", "program": "dft", "known_error": "In our tests of r²SCAN on three crystals like wurtzite, d₃₃ was 2 to 20% from the measured one, and a soft crystal's coefficients, or those whose electrons' and atoms' parts largely cancel, can be much further off."}, "notes": ["The coefficients are the independent ones of one domain, in Voigt's notation, with x along a and y in the plane of a and b. e is for a held strain, and d for a free crystal. Both change sign in the inverted crystal.", "The values leave out spin–orbit coupling.", "The remaining notes are on the crystal's structure and ground state.", "Without spin–orbit coupling, the gap in r²SCAN+rVV10 of a compound of Pb, Bi or Po can be far wider than the real one, as it is in PbTe and Bi₂Te₃.", "With spin–orbit coupling a gap in r²SCAN+rVV10 is usually too narrow, so it needn't be nearer the real one than the gap without."], "caution": "Some of these results are doubtful; see the notes after them.", "structure": {"cell": {"a": 9.551, "c": 9.551}, "sites": [["Ca", "16e", 0.0746, 0.1758, 0.3061], ["Bi", "8d", 0.369, 0.25, 0.125], ["Te", "4a", 0, 0, 0]], "relaxed_in": "r²SCAN+rVV10", "starting_structure": "a guess, made by putting other elements into another crystal's structure, and relaxing or resizing it with learned potentials"}, "values": {"largest_longitudinal_e_C_per_m2": 0.25, "largest_longitudinal_d_pC_per_N": 6.0, "largest_shear_d_pC_per_N": 11.4, "size_of_hydrostatic_d_pC_per_N": 0.0, "largest_longitudinal_g_mV_m_per_N": 36.7, "largest_thickness_coupling_k2_percent": 0.6, "largest_shear_thickness_coupling_k2_percent": 1.5, "largest_clamped_film_e31f_C_per_m2": 0.3, "largest_harvesting_figure_GPa": 0.53, "e_C_per_m2": {"e14": 0.2, "e36": 0.25}, "d_pC_per_N": {"d14": 9.9, "d36": 11.4}, "elastic_constants_GPa": {"C11": 82.3, "C12": 19.3, "C13": 18.8, "C33": 76.8, "C44": 20.0, "C66": 22.4}}, "ground_state": {"method": "r²SCAN+rVV10", "program": "dft", "energy_above_hull_meV_per_atom": 0, "magnetic_order": "none"}, "notes_on_the_results": {"notes": ["The longitudinal e is largest in size along (x, y, z) = (0.58, 0.58, 0.58), at +0.25 C/m². Of that, +0.14 comes from the electrons with the atoms held, and +0.11 from the atoms' shifts.", "A plate's most nearly longitudinal thickness vibration has a coupling k² of up to 0.6%, with the plate's normal along (x, y, z) = (0.57, 0.57, 0.59). Along it, the static permittivity with the cell held is 18.2, and the stiffness against stretching is 67 GPa. A shear thickness vibration's k² is up to 1.5%, with the normal along (x, y, z) = (0.70, 0.00, 0.71). Its motion is along (x, y, z) = (0.00, 1.00, 0.00), with an e of 0.23 C/m² in size and a stiffness at zero field of 21.2 GPa. The static permittivity along that normal is 18.4.", "In a film that its substrate holds in the plane, the transverse coefficient e₃₁,f, which is the charge on its faces for a stretch in the plane, is up to 0.30 C/m² in size, with the film's normal along (x, y, z) = (0.37, 0.37, 0.85). With that normal, e₃₁,f is −0.30 C/m² for a stretch along (x, y, z) = (0.71, −0.71, 0.00), against −0.02 for one across that. Of the −0.30, −0.14 comes from the electrons with the atoms held, and −0.16 from the atoms' shifts, to which the vibration at 62 cm⁻¹ (70% Bi, 19% Te and 10% Ca, by kinetic energy) gives −0.09. The harvesting figure e₃₁,f²/ε is up to 0.53 GPa, with the normal along (x, y, z) = (0.38, 0.38, 0.84), where the film's relative permittivity is 18.7.", "In size, the largest longitudinal d is 6.0 pC/N, along (x, y, z) = (0.58, 0.58, 0.58). The largest voltage coefficient g of a plate with electrodes on its faces, which is d over the free crystal's permittivity, both along its normal, is 36.7 mV m/N, along (x, y, z) = (0.58, 0.58, 0.57). The largest shear coefficient of any cut is 11.4 pC/N in size, with the field along c, and the shear in the plane normal to the field. The crystal isn't polar, so an equal pressure on all sides gives no polarisation.", "A run warned that its k-mesh is coarse for the Berry phase, since the states at two neighbouring points overlap by only 0.78. So e and the figures that follow from it may be off, by an amount that we haven't tested."]}, "run_times": {"this_property": ["r²SCAN+rVV10 finite-difference Γ-point phonons with their ground state (14 atoms, 32 k-points): 69 s on 16 vCPUs (AMD EPYC).", "r²SCAN DFPT permittivity and Born charges with their ground state (14 atoms, 32 k-points, further k-points of its own for the field's response): 18 s on 16 vCPUs (AMD EPYC).", "r²SCAN+rVV10 single point with Berry-phase polarisation, 3 runs (14 atoms, 4×4×4 k-mesh): 25 to 32 s each on 4 vCPUs (AMD EPYC), summing to 89 s.", "r²SCAN+rVV10 single point with Berry-phase polarisation, 2 runs (14 atoms, 4×4×4 k-mesh): 13 to 14 s each on 16 vCPUs (AMD EPYC).", "Together these used 36 vCPU-minutes."]}}